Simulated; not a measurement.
{"formula": "ScCu6Au6", "space_group": "Immm", "property": "Mössbauer parameters", "of": {"nucleus": "197Au"}, "method": {"name": "r²SCAN", "program": "dft", "known_error": "Those of linear gold(I) were 11 to 38% too small, and those of square-planar gold(III) up to 1.9 mm/s off, most of all where the measured one is near zero."}, "notes": ["Spin–orbit coupling is left out, which can move the gradients at and beside Au. In our tests it moved some heavy elements' by next to nothing, and Bi's in Bi₂Se₃ by over half.", "The line was fitted to shifts from −1.47 to +2.45 mm/s, so one outside that range may be further off."], "values": {"sites": {"Au1": {"isomer_shift_mm_per_s": null, "quadrupole_splitting_mm_per_s": -1.55, "Vzz_1e21_V_per_m2": -13.9, "asymmetry": 0.53, "Vzz_axis": "along c"}, "Au2": {"isomer_shift_mm_per_s": null, "quadrupole_splitting_mm_per_s": -1.67, "Vzz_1e21_V_per_m2": -15.7, "asymmetry": 0.01, "Vzz_axis": "along c"}, "Au3": {"isomer_shift_mm_per_s": null, "quadrupole_splitting_mm_per_s": 1.86, "Vzz_1e21_V_per_m2": 17.5, "asymmetry": 0.06, "Vzz_axis": "along c (towards a neighbouring Sc)"}}}, "structure": {"cell": {"a": 5.063, "b": 8.817, "c": 8.857}, "sites": [["Sc", "2a", 0, 0, 0], ["Cu", "4j", 0.5, 0, 0.2431], ["Cu", "8k", 0.25, 0.25, 0.25], ["Au", "4g", 0, 0.3359, 0], ["Au", "4h", 0, 0.3272, 0.5], ["Au", "4i", 0, 0, 0.3315]], "relaxed_in": "r²SCAN", "starting_structure": "a calculated one from the Alexandria database"}, "ground_state": {"method": "r²SCAN", "program": "dft", "energy_above_hull_meV_per_atom": 35, "magnetic_order": "none"}, "notes_on_the_results": {"notes": ["The parameters are for atoms at rest. Velocities are for the γ ray of 77.3 keV. The splitting has the sign of eQVzz, for the ground level's tabulated quadrupole moment Q of +547 mb (Stone, IAEA, INDC(NDS)-0833, 2021). A site's number counts its element's sites in the structure's order.", "At Au1 the isomer shift comes out as +2.20 mm/s.", "At Au2 the isomer shift comes out as +2.93 mm/s.", "At Au3 the isomer shift comes out as +2.76 mm/s.", "By Löwdin's projections in the DFT code, Au1's d orbitals hold 9.75 electrons, and dxy + dx²−y² − (dxz + dyz)/2 − dz² is +0.02, with z along the axis of Vzz; Au2's d orbitals hold 9.72 electrons, and dxy + dx²−y² − (dxz + dyz)/2 − dz² is 0.00, with z along the axis of Vzz; Au3's d orbitals hold 9.76 electrons, and dxy + dx²−y² − (dxz + dyz)/2 − dz² is +0.01, with z along the axis of Vzz. These counts move charge from anions to cations, so they compare only between sites with like neighbours, and to about 0.03 electron. A positive imbalance makes Vzz more positive, but uneven p orbitals, which aren't counted, often outweigh it.", "The isomer shift is against a source in Pt, from the density at the nucleus by a straight line that is fitted to the measured shifts of 12 sites. It misses those by nearly a fifth of their range, so the shift isn't given as a value."]}, "run_times": {"this_property": ["r²SCAN single point with electric field gradients (13 atoms, 1,215 k-points): 2.0 min on 4 vCPUs (Intel Xeon).", "r²SCAN single point with electric field gradients on a coarser k-mesh as a check (13 atoms, 500 k-points): 91 s on 4 vCPUs (Intel Xeon).", "r²SCAN single point (13 atoms, 500 k-points): 16 s on 16 vCPUs (AMD EPYC).", "Together these used 18 vCPU-minutes."]}}